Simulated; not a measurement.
{"formula": "Ba3Ag2Te4", "space_group": "C2/m", "property": "orbital make-up of the electronic states", "method": {"name": "r²SCAN+rVV10, with Löwdin's projections of the states", "program": "our DFT code", "known_error": "In our tests on 61 crystals, our DFT code and VASP agreed within 0.05 eV on a centre and 1 point on a share nine times in ten, but another choice of orbitals often changes a share by 10 to 60% of itself, and typically moves a centre by 0.1 eV, or by 0.3 for an early metal's d and 0.7 for a metal's p."}, "notes": ["Our DFT code projects the states on free atoms' orbitals, made orthogonal by Löwdin's method, and our own script averages over energy, so counts and shares are approximate.", "A shell's centre is the mean energy of the middle 80% of its filled states, over all its element's atoms, and its marks are the means around their 10% and 90% points. Its count includes its share of the bonds, so a formally empty shell has one too.", "Energies are from the valence-band top, and states are counted down to −12 eV, or −17 for Ba 5p, Te 5s and Te 5p. A shell may have gaps between its marks, so its centre is a mean and needn't be a level. Weight in a distant band can pull a mark far out, and the centre too.", "The shares of the highest filled and the lowest empty state are means over any states that are degenerate with them. Those within 0.3 eV can differ, since a flatter band nearby can outweigh that state.", "The rest of the states lies in shells that aren't named, such as most elements' outer s, or in no orbital, as between the atoms. Most metals' empty p shells aren't projected on, so their neighbours' counts and shares take in part of that weight.", "The empty d shell of Ba is projected on for the shares, and not for the counts.", "The d shell of Ba is wide enough to take in part of the neighbours' states, so its weight in the filled states can be too high.", "These states are calculated without spin–orbit coupling, which would split Ba 5p and Te 5p.", "The remaining notes are on the crystal's structure and ground state.", "r²SCAN+rVV10 puts Cu's and Ag's filled d levels too high, so such a compound's gap is typically 0.6 to 1.1 eV too narrow, and can close.", "With spin–orbit coupling a gap in r²SCAN+rVV10 is usually too narrow, so it needn't be nearer the real one than the gap without."], "structure": {"cell": {"a": 15.866, "b": 4.638, "c": 10.136, "beta": 123.75}, "sites": [["Ag", "4i", 0.3076, 0, 0.6138], ["Ba", "2a", 0, 0, 0], ["Ba", "4i", 0.3663, 0, 0.2836], ["Te", "4i", 0.0848, 0, 0.4021], ["Te", "4i", 0.3202, 0, 0.9065]], "relaxed_in": "r²SCAN+rVV10", "starting_structure": "a calculated one from the Alexandria database"}, "values": {"filled_shells": {"Ag 4d": {"electrons_per_atom": 9.9, "centre_eV": -3.75, "lower_mark_eV": -4.3, "upper_mark_eV": -2.3}, "Ba 5p": {"electrons_per_atom": 6.0, "centre_eV": -13.09, "lower_mark_eV": -13.4, "upper_mark_eV": -12.3}, "Te 5s": {"electrons_per_atom": 1.8, "centre_eV": -10.16, "lower_mark_eV": -11.2, "upper_mark_eV": -9.0}, "Te 5p": {"electrons_per_atom": 5.3, "centre_eV": -1.66, "lower_mark_eV": -3.8, "upper_mark_eV": -0.5}}, "shares_within_0.3_eV_of_the_valence_band_top_percent": {"Te 5p": 80, "Ag 4d": 11, "Ba 5d": 7, "the rest": 3}, "shares_within_0.3_eV_of_the_conduction_band_bottom_percent": {"Ba 5d": 87, "Te 5p": 4, "Ag 4d": 1, "the rest": 8}, "shares_of_the_highest_filled_state_percent": {"Te 5p": 85, "Ag 4d": 7, "Ba 5d": 6, "the rest": 2}, "shares_of_the_lowest_empty_state_percent": {"Ba 5d": 89, "Ag 4d": 1, "Te 5p": 1, "the rest": 8}}, "ground_state": {"method": "r²SCAN+rVV10", "program": "our DFT code", "energy_above_hull_meV_per_atom": 32, "magnetic_order": "none"}, "notes_on_the_results": {"notes": ["The highest energy at which Ba 5p holds most of the states is −12.60 eV, and the next band begins 1.70 eV above that."]}, "run_times": {"this_property": ["Our DFT code, r²SCAN+rVV10 single point with density of states, 2 runs (9 atoms, 6×6×6 k-mesh, 13×13×13 k-mesh for the density of states): 75 to 97 s each on 16 vCPUs (AMD EPYC).", "Of these, the runs added for the analysis of the shells (methods run: r²SCAN+rVV10) used 26 vCPU-minutes.", "Of these, the runs added for the analysis of the band edges (methods run: r²SCAN+rVV10) used 20 vCPU-minutes.", "A calculation may also rest on runs that weren't added for it."]}}